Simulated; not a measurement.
{"formula": "Co3Ga2Ge", "space_group": "Cmmm", "property": "surface energy and work function", "of": {"face": "(1 3 0)", "termination": "half a plane of Ga2Ge, with 3 Co at 1.43 Å beneath it as cut"}, "method": {"name": "r²SCAN on a slab", "program": "dft", "known_error": "In our r²SCAN tests on four faces of Fe and Ni, work functions were 0.25 to 1.0 eV too low, and Fe's mean surface energy matched measurement; other magnets' are untested."}, "notes": ["The surface stress is rough: in our test on one face of a metal, it went from 0.8 to 1.9 N/m with the mesh and the thickness.", "The moments are sizes, for each element's outermost atoms, however deep those lie. Each is within a sphere whose radius is about 0.4 of its atom's shortest bond, so a change in that bond at the face changes the value by that alone.", "The cut leaves half of one plane on each side, and a face that ends in a whole plane can have very different values.", "The cut breaks 32.6 Co–Ga (2.48 to 2.52 Å), 16.3 Co–Ge (2.42 to 2.48 Å), 16.3 Ga–Ga (2.79 to 2.86 Å), 16.3 Ga–Ge (2.90 Å) and 8.2 Co–Co (2.81 Å) bonds per nm², for the two new faces together.", "The slab is bare and stoichiometric. A learned potential (PET-OMat) chose its cut and starting positions, from which r²SCAN relaxed it. A reconstruction may have been missed, and no other thickness was tried.", "The remaining notes are on the crystal's structure and ground state.", "r²SCAN puts the magnetic metals Cr, Fe and Co too low in energy beside many of their compounds, so one that has been made can seem unstable, most of all where that element is among its competing phases.", "r²SCAN can give a metal moments that are too large, or that the real one lacks, and can choose the wrong order."], "caution": "Some of these results are doubtful; see the notes after them.", "structure": {"cell": {"a": 4.045, "b": 12.151, "c": 2.857}, "sites": [["Co", "2a", 0, 0, 0], ["Co", "4i", 0, 0.3396, 0], ["Ga", "4j", 0, 0.1706, 0.5], ["Ge", "2c", 0.5, 0, 0.5]], "relaxed_in": "r²SCAN", "starting_structure": "a calculated one from the Alexandria database", "slab": {"atoms": 48, "thickness_A": 11.4, "surface_cell": {"a": 5.71, "b": 9.05, "gamma": 71.6}}}, "values": {"surface_energy_J_per_m2": 1.81, "work_function_eV": 4.44, "tensile_surface_stress_averaged_over_directions_N_per_m": 1.7, "outer_atoms_move_out_from_slab_middle_A": {"Ga": -0.2, "Ge": -0.24}, "moment_within_spheres_of_topmost_atoms_μB": {"Co": 1.0}, "their_moment_within_spheres_in_the_crystal_μB": {"Co": 0.75}}, "ground_state": {"method": "r²SCAN", "program": "dft", "energy_above_hull_meV_per_atom": 56, "magnetic_order": "ferromagnetic"}, "notes_on_the_results": {"notes": ["The slab was started in the crystal's magnetic order, and no other was tried, but the spins of some Co atoms near a face turned over."]}, "run_times": {"this_property": ["The learned potential PET-OMat, first guess at the structure, which DFT may not use (6 atoms): 10 s on 4 vCPUs (AMD EPYC).", "The learned potential PET-OMat, screening and relaxations of candidate slabs, 4 runs (at most 96 atoms): from 28 s (1 face) to 3.3 min (13 faces) on 16 vCPUs, summing to 5.2 min.", "r²SCAN relaxation in a fixed cell (12 atoms, 117 k-points, spin-polarised, cell with vacuum, 4 steps): 75 s on 4 vCPUs (Intel Xeon Platinum 8488C).", "r²SCAN relaxation in a fixed cell, 3 runs (spin-polarised, cell with vacuum): from 2.4 min (18 atoms, 78 k-points, 8 steps) to 13 min (48 atoms, 28 k-points, 9 steps) on 16 vCPUs, summing to 22 min.", "r²SCAN single point (12 atoms, 266 k-points, spin-polarised, cell with vacuum): 95 s on 4 vCPUs (Intel Xeon 6975P-C).", "r²SCAN single point, 7 runs (spin-polarised): from 42 s (6 atoms, 2,907 k-points) to 6.6 min (36 atoms, 100 k-points, cell with vacuum) on 16 vCPUs, summing to 21 min.", "Together these used 13 vCPU-hours.", "These runs were for 4 cuts of its faces together."]}}